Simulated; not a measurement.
{"material": "In(101) on Zr-ended ZrB₂(0001) (aluminium diboride structure)", "family": "metal films on borides", "design": {"metal": "In(101)", "substrate": "ZrB2(0001):Zr"}, "interface": "In(101) on Zr-ended ZrB₂(0001) (aluminium diboride structure)", "metal_structure": "body-centred tetragonal", "model": "A clean film on a clean face, at 0 K. It is strained to a common cell with at least six of its atoms to a layer, and never to a smaller one or a multiple of that, even where the two lattices match, so it usually meets the face at many different sites. The work of adhesion is the work to part them, or twice the metal's surface energy if that is less. The contact angle follows from it by the Young–Dupré equation.", "method": "r²SCAN+rVV10 with PAW at 450 eV, in the DFT code. The learned potential PET-MAD searched for the face's reconstruction and the film's placing, and DFT relaxed the lowest that it found, with the ceramic's lower half held and the film's outer layers rigid. There is no dipole correction. Each material's crystal and surface energy, and an insulator's band edges, were calculated once beforehand, and aren't among this design's timed runs.", "check_against_measurements": {"summary": "The work of adhesion was compared with published wetting, mostly read at second hand (Samsonov 1973, Passerone 2006 and 2007, and others). Nearly all is of liquid drops, whose works were divided by 0.78, the median ratio of the liquids' measured tensions to the calculated surface energies. On 18 pairs, changes were 1.21 J/m² off, against 1.36 for predicting none. All 18 were calculated to wet fully, though 13 were measured at over 90°, perhaps on oxidised faces. Each value is then twice the metal's surface energy, whatever the substrate. With one disputed pair, Cu on TiB₂, the method is no better than predicting no change. The height is unchecked. Those pairs are all on TiB₂, ZrB₂ and HfB₂, so the other borides are unchecked, as are films of Sb, Bi and compounds.", "properties": {"work of adhesion": {"bar": "missed, with an error in a change of 1.21 J/m² where at most 0.45 was allowed, and 55% of signs right where 80% were needed", "least_change_taken_as_resolved": "1.3 J/m²"}}}, "caution": "Some of these results are doubtful; see the notes after them.", "work_of_adhesion_J_per_m2": 1.03, "work_to_part_J_per_m2": 2.92, "work_to_part_before_sides_relax_J_per_m2": 3.01, "work_to_part_by_PET_MAD_J_per_m2": 2.64, "given_back_as_sides_relax_J_per_m2": {"film": 0.08, "ceramic": 0.0}, "contact_angle_degrees": 0, "metal_surface_energy_J_per_m2": 0.52, "ceramic_surface_energy_mean_of_both_faces_J_per_m2": 4.35, "first_layer_above_highest_ceramic_atom_angstrom": 2.51, "first_layer_to_nearest_ceramic_atom": {"In–B": {"least_angstrom": 4.2, "mean_angstrom": 4.23, "film_atoms": 8, "film_atoms_near_the_least": 8, "near_means_within_angstrom": 0.35}, "In–Zr": {"least_angstrom": 3.07, "mean_angstrom": 3.09, "film_atoms": 8, "film_atoms_near_the_least": 8, "near_means_within_angstrom": 0.35}}, "in_the_top_angstrom_of_a_cell_of_the_bare_face": "1 Zr", "area_angstrom2": 78.0, "film_principal_strains": [0.0579, -0.0294], "angle_as_laid_between_film_shortest_in_plane_bond_and_face_shortest_repeat_degrees": 19.1, "k_mesh": [3, 3, 1], "structure_relaxed_by_PET_MAD": {"cell_angstrom": [[-1.582, 8.22, 0.0], [-9.492, 0.0, 0.0], [0.0, 0.0, 30.249]], "elements": ["B", "B", "B", "B", "B", "B", "B", "B", "B", "B", "B", "B", "B", "B", "B", "B", "B", "B", "Zr", "Zr", "Zr", "Zr", "Zr", "Zr", "Zr", "Zr", "Zr", "B", "B", "B", "B", "B", "B", "B", "B", "B", "B", "B", "B", "B", "B", "B", "B", "B", "B", "Zr", "Zr", "Zr", "Zr", "Zr", "Zr", "Zr", "Zr", "Zr", "B", "B", "B", "B", "B", "B", "B", "B", "B", "B", "B", "B", "B", "B", "B", "B", "B", "B", "Zr", "Zr", "Zr", "Zr", "Zr", "Zr", "Zr", "Zr", "Zr", "In", "In", "In", "In", "In", "In", "In", "In", "In", "In", "In", "In", "In", "In", "In", "In", "In", "In", "In", "In", "In", "In", "In", "In", "In", "In", "In", "In", "In", "In", "In", "In"], "positions_angstrom": [[-6.327, 1.827, 5.5], [-7.909, 4.567, 5.5], [-9.491, 7.307, 5.5], [-3.163, 1.827, 5.5], [-4.745, 4.567, 5.5], [-6.327, 7.307, 5.5], [-9.491, 1.827, 5.5], [-1.581, 4.567, 5.5], [-3.163, 7.307, 5.5], [-4.747, 0.914, 5.5], [-6.328, 3.654, 5.5], [-7.91, 6.394, 5.5], [-1.583, 0.914, 5.5], [-3.165, 3.654, 5.5], [-4.747, 6.394, 5.5], [-7.91, 0.914, 5.5], [-9.492, 3.654, 5.5], [-1.583, 6.394, 5.5], [-6.328, 0.0, 7.142], [-7.91, 2.74, 7.142], [-9.492, 5.48, 7.142], [-3.164, 0.0, 7.142], [-4.746, 2.74, 7.142], [-6.328, 5.48, 7.142], [-9.492, 0.0, 7.142], [-1.582, 2.74, 7.142], [-3.164, 5.48, 7.142], [-6.328, 1.827, 8.954], [-7.91, 4.567, 8.954], [-9.492, 7.307, 8.954], [-3.164, 1.827, 8.954], [-4.746, 4.567, 8.954], [-6.328, 7.307, 8.954], [-9.492, 1.827, 8.954], [-1.582, 4.567, 8.954], [-3.164, 7.307, 8.954], [-4.746, 0.913, 8.954], [-6.328, 3.653, 8.954], [-7.91, 6.393, 8.954], [-1.582, 0.913, 8.954], [-3.164, 3.653, 8.954], [-4.746, 6.393, 8.954], [-7.91, 0.913, 8.954], [-9.492, 3.653, 8.954], [-1.582, 6.393, 8.954], [-6.328, 0.002, 10.734], [-7.91, 2.742, 10.735], [-9.493, 5.481, 10.733], [-3.165, 0.002, 10.736], [-4.746, 2.742, 10.736], [-6.328, 5.481, 10.734], [-0.001, 0.003, 10.734], [-1.583, 2.742, 10.736], [-3.166, 5.481, 10.734], [-6.329, 1.829, 12.512], [-7.91, 4.568, 12.508], [-9.492, 7.31, 12.504], [-3.166, 1.828, 12.518], [-4.747, 4.567, 12.516], [-6.329, 7.307, 12.509], [-9.492, 1.832, 12.511], [-1.586, 4.568, 12.508], [-3.166, 7.308, 12.508], [-4.748, 0.915, 12.515], [-6.328, 3.655, 12.517], [-7.908, 6.395, 12.506], [-1.581, 0.916, 12.515], [-3.166, 3.656, 12.516], [-4.747, 6.395, 12.515], [-7.909, 0.919, 12.509], [-9.492, 3.659, 12.514], [-1.585, 6.396, 12.506], [-6.324, -0.0, 14.222], [-7.909, 2.734, 14.235], [-9.496, 5.484, 14.206], [-3.163, 0.002, 14.226], [-4.744, 2.742, 14.237], [-6.335, 5.485, 14.226], [0.003, 0.004, 14.211], [-1.586, 2.746, 14.231], [-3.162, 5.49, 14.231], [-3.115, 7.32, 16.72], [-4.721, 10.065, 16.746], [-7.961, 9.991, 16.758], [-6.332, 12.766, 16.774], [-9.532, 12.884, 16.714], [-11.021, 9.983, 16.743], [-6.405, 7.306, 16.739], [-12.59, 12.888, 16.74], [-5.488, 6.5, 19.438], [-8.252, 8.44, 19.331], [-11.615, 7.55, 19.443], [-7.838, 11.676, 19.398], [-11.082, 10.615, 19.569], [-4.974, 9.609, 19.581], [-10.621, 13.681, 19.361], [-13.964, 12.669, 19.4], [-3.84, 6.2, 22.05], [-6.608, 8.256, 22.05], [-9.97, 7.228, 22.05], [-6.015, 11.338, 22.05], [-9.377, 10.31, 22.05], [-12.739, 9.283, 22.05], [-8.784, 13.393, 22.05], [-12.145, 12.366, 22.05], [-4.764, 7.946, 24.749], [-7.532, 10.001, 24.749], [-10.894, 8.974, 24.749], [-6.939, 13.084, 24.749], [-10.3, 12.056, 24.749], [-13.662, 11.029, 24.749], [-8.125, 6.919, 24.749], [-13.069, 14.111, 24.749]]}, "structure_relaxed_by_DFT": {"cell_angstrom": [[-1.582, 8.22, 0.0], [-9.492, 0.0, 0.0], [0.0, 0.0, 30.249]], "elements": ["B", "B", "B", "B", "B", "B", "B", "B", "B", "B", "B", "B", "B", "B", "B", "B", "B", "B", "Zr", "Zr", "Zr", "Zr", "Zr", "Zr", "Zr", "Zr", "Zr", "B", "B", "B", "B", "B", "B", "B", "B", "B", "B", "B", "B", "B", "B", "B", "B", "B", "B", "Zr", "Zr", "Zr", "Zr", "Zr", "Zr", "Zr", "Zr", "Zr", "B", "B", "B", "B", "B", "B", "B", "B", "B", "B", "B", "B", "B", "B", "B", "B", "B", "B", "Zr", "Zr", "Zr", "Zr", "Zr", "Zr", "Zr", "Zr", "Zr", "In", "In", "In", "In", "In", "In", "In", "In", "In", "In", "In", "In", "In", "In", "In", "In", "In", "In", "In", "In", "In", "In", "In", "In", "In", "In", "In", "In", "In", "In", "In", "In"], "positions_angstrom": [[-6.327, 1.827, 5.5], [-7.909, 4.567, 5.5], [-9.491, 7.307, 5.5], [-3.163, 1.827, 5.5], [-4.745, 4.567, 5.5], [-6.327, 7.307, 5.5], [-9.491, 1.827, 5.5], [-1.581, 4.567, 5.5], [-3.163, 7.307, 5.5], [-4.747, 0.914, 5.5], [-6.328, 3.654, 5.5], [-7.91, 6.394, 5.5], [-1.583, 0.914, 5.5], [-3.165, 3.654, 5.5], [-4.747, 6.394, 5.5], [-7.91, 0.914, 5.5], [-9.492, 3.654, 5.5], [-1.583, 6.394, 5.5], [-6.328, 0.0, 7.142], [-7.91, 2.74, 7.142], [-9.492, 5.48, 7.142], [-3.164, 0.0, 7.142], [-4.746, 2.74, 7.142], [-6.328, 5.48, 7.142], [-9.492, 0.0, 7.142], [-1.582, 2.74, 7.142], [-3.164, 5.48, 7.142], [-6.328, 1.827, 8.954], [-7.91, 4.567, 8.954], [-9.492, 7.307, 8.954], [-3.164, 1.827, 8.954], [-4.746, 4.567, 8.954], [-6.328, 7.307, 8.954], [-9.492, 1.827, 8.954], [-1.582, 4.567, 8.954], [-3.164, 7.307, 8.954], [-4.746, 0.913, 8.954], [-6.328, 3.653, 8.954], [-7.91, 6.393, 8.954], [-1.582, 0.913, 8.954], [-3.164, 3.653, 8.954], [-4.746, 6.393, 8.954], [-7.91, 0.913, 8.954], [-9.492, 3.653, 8.954], [-1.582, 6.393, 8.954], [-6.329, 0.001, 10.736], [-7.911, 2.74, 10.736], [-9.494, 5.48, 10.736], [-3.166, -0.0, 10.736], [-4.747, 2.741, 10.738], [-6.328, 5.48, 10.737], [-0.002, 0.002, 10.737], [-1.585, 2.74, 10.737], [-3.167, 5.48, 10.737], [-6.332, 1.83, 12.505], [-7.911, 4.566, 12.505], [-9.494, 7.307, 12.503], [-3.168, 1.829, 12.511], [-4.75, 4.565, 12.509], [-6.331, 7.306, 12.505], [-9.494, 1.83, 12.507], [-1.587, 4.566, 12.505], [-3.168, 7.306, 12.505], [-4.751, 0.914, 12.511], [-6.331, 3.652, 12.514], [-7.911, 6.393, 12.505], [-1.583, 0.913, 12.512], [-3.167, 3.652, 12.515], [-4.749, 6.393, 12.515], [-7.912, 0.915, 12.506], [-9.495, 3.655, 12.511], [-1.586, 6.391, 12.506], [-6.329, 0.003, 14.2], [-7.917, 2.73, 14.223], [-9.494, 5.48, 14.195], [-3.168, 0.005, 14.214], [-4.752, 2.742, 14.22], [-6.339, 5.486, 14.213], [-0.004, -0.004, 14.196], [-1.585, 2.739, 14.223], [-3.164, 5.483, 14.217], [-3.133, 7.323, 16.709], [-4.734, 10.091, 16.73], [-7.994, 9.998, 16.745], [-6.347, 12.77, 16.76], [-9.518, 12.855, 16.725], [-11.061, 9.987, 16.733], [-6.405, 7.323, 16.729], [-12.587, 12.872, 16.734], [-5.504, 6.484, 19.436], [-8.243, 8.407, 19.304], [-11.639, 7.612, 19.432], [-7.922, 11.674, 19.418], [-11.085, 10.642, 19.573], [-5.028, 9.633, 19.584], [-10.761, 13.715, 19.319], [-14.028, 12.72, 19.401], [-3.798, 6.19, 22.05], [-6.566, 8.245, 22.05], [-9.928, 7.218, 22.05], [-5.973, 11.328, 22.05], [-9.335, 10.3, 22.05], [-12.696, 9.273, 22.05], [-8.742, 13.383, 22.05], [-12.103, 12.355, 22.05], [-4.721, 7.936, 24.749], [-7.49, 9.991, 24.749], [-10.852, 8.964, 24.749], [-6.897, 13.074, 24.749], [-10.258, 12.046, 24.749], [-13.62, 11.019, 24.749], [-8.083, 6.909, 24.749], [-13.027, 14.101, 24.749]]}, "work_of_adhesion_is_capped": "The calculated work to part is larger than the metal's own work of cohesion, so the work of adhesion is the latter. The work to part is the interface's, and a margin of under about 0.1 J/m² doesn't settle which would break first.", "notes_on_the_results": {"warnings": ["The first layer's atoms have moved sideways against one another by 1.2 Å in rms, so that layer has turned or rearranged under the rest of the film, and the results are for that structure. In PET-MAD this placing takes 2.64 J/m² to part, against a median of 2.62 for all 16.", "Relaxed from where they part, the two sides would give 2.98 J/m². The work to part is less, since a side lies lower when it's relaxed as it was first made."]}, "run_times": ["search of a film's placings with PET-MAD (113 atoms): 125 s on 16 vCPUs (AMD EPYC).", "r²SCAN+rVV10 relaxation of a slab, 5 runs (32 to 113 atoms): 26 to 151 s each on 16 vCPUs (AMD EPYC, Intel Xeon)."]}